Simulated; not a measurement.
{"material": "amorphous SiO₂/largely crystalline HfO₂ with an oxide layer of 75% Tm and 25% In", "family": "dipole layers between amorphous silica and largely crystalline hafnia", "design": {"dopant": "Tm", "codopant": "In", "share": 25}, "added_cations_1e14_per_cm2": {"In": 1.81, "Tm": 5.44}, "method": "Learned potentials made this structure. NEP89 quenched the two films, and PET-MAD relaxed them, and then, with every mass set to 25 u, melted the middle of the stack at 5000 K, held it at 3200 K for 4.5 ps, cooled it to 1400 K in 9 ps and then to 100 K, and relaxed it. r²SCAN in our DFT code at 500 eV (PAW, Γ point, dipole correction) then relaxed it for up to 12 steps, towards 0.12 eV/Å. Atoms tagged 0 stayed where the potentials put them, and those tagged 2 moved as one body. The undoped stacks' and crystalline oxides' values were calculated beforehand in our DFT code, with the same PAW files. A threshold shift is the vacuum step of a blank, which is the same stack with a layer of HfO₂, less this stack's. The learned potential is poor for open 4f shells, so it melted Lu in place of Tm, and only the DFT relaxation tells the two apart. There Tm is trivalent, with its 4f electrons held in the core, so their levels are left out of the gap.", "check_against_measurements": "This method missed its check: for six elements, differences between mean shifts were 0.32 V off, where 0.25 was allowed and predicting no change gives 0.44. That supports a large change's direction, and not its size. The other quantities are unchecked. No measured shift was compared for In. No measured shift was compared for Tm.", "limits": "There is no silicon channel, gate metal or fixed charge, and the layer was put at the interface by hand. The potentials have no explicit long-range electrostatics. PET-MAD's energies favour large dipoles more than r²SCAN's do, so it probably exaggerates differences between layers. The slab's free faces can set its gap. The melt's height is fixed by an assumed volume for each oxide, which the added thickness mostly repeats.", "note": "This is one small glass. Its step scatters from glass to glass by 0.6 to 1.2 V, depending on the layer, so only the mean of many is a prediction. A state's shares are as our DFT code divides it among the atoms, and another division would give other shares.", "caution": "Some of these results are doubtful; see the notes after them.", "zero_of_the_shifts": "The blank only adds HfO₂ to HfO₂, which should shift nothing, yet its vacuum step lies 0.26 ± 0.05 V from that of the stack with no layer, for an unknown cause. So the zero of these shifts is unsure by about that much, and those from the blank were mostly more negative than the measured ones. This layer's mean shift is negative from the blank and positive from the stack with no layer, so the calculation doesn't show which way it moves a threshold.", "threshold_shift_of_all_cells_V": {"mean": -0.171, "standard_error": 0.075, "cells": 128, "mean_from_the_stack_with_no_layer": 0.094}, "r2SCAN": {"vacuum_step_hafnia_less_silica_eV": -0.967, "slab_gap_eV": 3.902, "highest_filled_state_shares": {"Si": 0.0, "O": 0.95, "Hf": 0.03, "Tm": 0.01, "In": 0.01}, "lowest_empty_state_shares": {"Si": 0.05, "O": 0.58, "Hf": 0.04, "Tm": 0.09, "In": 0.24}, "threshold_shift_V": -0.577, "largest_force_left_eV_per_angstrom": 0.069, "dopants": {"In": {"effective_coordination_number": 4.61, "oxygen_bond_angstrom": 2.12, "share_of_its_oxygens_on_Si": 0.22, "share_of_its_oxygens_on_Hf": 0.56}, "Tm": {"effective_coordination_number": 4.5, "oxygen_bond_angstrom": 2.167, "share_of_its_oxygens_on_Si": 0.58, "share_of_its_oxygens_on_Hf": 0.46}}, "Si_O_Si_bridges": 38, "oxygens_on_one_Si": 19, "O_O_bonds": 0}, "structure_from_the_learned_potentials": {"cell_angstrom": [10.5, 10.5, 29.0], "elements": "Si O Si Si Si O O O O Si O O Si O O O O O Si O O Si O O Si Si O Si O Si O O O O Si O O Si O Si O O O Si Si O Si Si Si O Si O O O Si O O O O O O O O Si O O O O O Si O O Hf O Hf O O O O O O Hf O O O Hf Hf O Hf O O Hf Hf Hf O O Hf O Hf O O Hf Hf Hf O Hf O O O Hf O O Hf Hf Hf O O O O O O Hf O O Hf O O O O O O O O O O Hf O O Hf Hf O O O O Tm O Tm In Tm O O Tm O O Tm In O Tm O O O O O O", "tags": "00001001110001000001110011011001110110111000011011000011100110111100100022121212221221212222211121112112212222112212212112211122222111111211111111111111111111111111", "positions_angstrom": [[8.664, 9.329, 6.182], [10.185, 8.838, 6.121], [7.684, 6.596, 6.035], [7.259, 2.282, 8.461], [7.615, 8.582, 18.046], [2.057, 10.131, 6.103], [5.978, 1.662, 7.667], [3.59, 8.259, 12.363], [6.698, 1.381, 15.433], [2.259, 1.958, 9.197], [9.453, 3.037, 5.188], [3.985, 9.291, 7.578], [4.941, 5.082, 6.208], [9.865, 9.368, 9.775], [10.035, 4.465, 7.438], [1.264, 8.725, 8.167], [8.048, 9.364, 7.702], [1.68, 3.224, 8.234], [7.469, 8.053, 8.502], [4.055, 3.673, 15.743], [3.525, 7.468, 9.639], [3.257, 2.372, 15.311], [6.226, 5.941, 5.692], [8.746, 0.332, 5.572], [5.946, 5.002, 9.003], [2.794, 7.807, 11.057], [8.416, 2.32, 7.346], [9.143, 8.404, 10.862], [3.354, 2.214, 10.341], [5.539, 1.998, 6.122], [4.389, 0.881, 5.851], [8.041, 4.14, 12.579], [0.106, 4.878, 12.452], [7.123, 1.623, 9.886], [3.386, 0.126, 6.893], [1.078, 0.805, 9.547], [0.504, 4.91, 9.869], [2.026, 5.938, 6.056], [9.233, 9.088, 12.295], [5.79, 0.759, 14.251], [7.041, 3.934, 8.672], [6.88, 1.986, 5.199], [7.811, 8.13, 5.434], [4.512, 8.522, 8.88], [0.859, 4.606, 8.351], [0.144, 2.277, 16.111], [0.565, 1.88, 14.563], [1.22, 8.806, 6.545], [0.457, 5.801, 11.202], [5.784, 5.564, 10.425], [9.922, 4.499, 5.808], [8.8, 5.603, 5.413], [1.813, 5.718, 7.657], [5.887, 7.891, 8.361], [9.458, 4.069, 13.279], [0.727, 0.329, 14.222], [5.929, 1.01, 12.69], [4.932, 5.23, 7.812], [3.539, 5.602, 5.59], [1.691, 9.05, 10.829], [1.996, 2.669, 14.352], [0.9, 5.006, 5.292], [4.833, 9.659, 9.991], [0.909, 9.682, 9.488], [7.745, 8.063, 10.092], [6.675, 5.628, 16.189], [4.967, 3.49, 5.898], [1.839, 7.519, 5.803], [4.92, 5.614, 13.796], [8.409, 1.913, 5.775], [7.998, 6.759, 7.65], [3.024, 1.074, 8.136], [6.158, 5.236, 22.286], [7.27, 3.486, 21.995], [4.706, 10.355, 19.625], [9.991, 10.484, 21.798], [4.198, 1.221, 14.63], [7.601, 1.737, 23.809], [3.028, 3.187, 18.716], [4.792, 1.734, 23.761], [9.99, 3.479, 21.794], [3.494, 10.484, 23.384], [0.134, 7.646, 14.655], [2.022, 10.483, 21.992], [7.272, 10.489, 21.996], [1.76, 9.077, 18.659], [0.906, 1.734, 22.275], [5.858, 8.78, 20.234], [0.908, 8.734, 22.277], [2.35, 8.735, 23.807], [2.349, 1.736, 23.801], [8.746, 3.484, 23.382], [0.908, 5.232, 22.276], [9.631, 3.361, 19.736], [2.746, 1.433, 16.564], [7.96, 8.504, 16.5], [6.159, 8.738, 22.284], [4.016, 5.977, 17.763], [10.05, 6.795, 19.636], [2.103, 9.074, 16.698], [4.742, 10.487, 21.801], [2.198, 5.12, 18.589], [7.324, 5.168, 18.117], [8.745, 10.486, 23.384], [7.603, 5.235, 23.812], [1.543, 1.753, 18.195], [10.044, 1.735, 23.754], [4.792, 5.235, 23.76], [2.02, 6.984, 21.994], [6.156, 1.737, 22.285], [9.186, 5.994, 17.292], [0.787, 5.21, 20.175], [3.495, 6.983, 23.386], [3.492, 3.484, 23.384], [9.402, 10.448, 19.684], [9.989, 6.983, 21.794], [4.792, 8.734, 23.757], [0.51, 8.754, 20.223], [2.349, 5.234, 23.806], [3.828, 7.432, 15.43], [5.54, 1.712, 20.076], [8.748, 6.984, 23.385], [7.602, 8.74, 23.811], [8.49, 1.739, 19.655], [4.756, 3.605, 19.671], [3.534, 5.36, 20.089], [4.741, 6.984, 21.801], [10.044, 5.232, 23.751], [4.741, 3.484, 21.802], [2.021, 3.486, 21.989], [10.044, 8.729, 23.753], [0.576, 3.614, 18.287], [6.076, 5.231, 20.025], [7.609, 10.2, 18.475], [2.755, 0.37, 19.126], [4.862, 6.953, 19.596], [9.991, 2.571, 13.559], [7.27, 6.988, 22.001], [4.733, 5.522, 15.83], [10.102, 4.276, 16.537], [3.564, 8.485, 19.281], [1.18, 7.054, 18.368], [5.99, 3.549, 18.068], [0.576, 1.812, 20.135], [0.555, 9.1, 13.208], [5.173, 0.135, 17.699], [8.475, 6.972, 15.215], [1.704, 7.184, 15.924], [6.497, 5.432, 12.446], [7.116, 7.148, 13.482], [9.848, 6.942, 10.986], [6.944, 1.621, 17.543], [6.588, 7.287, 18.355], [5.493, 9.654, 14.628], [3.936, 10.008, 16.137], [5.099, 7.832, 13.705], [8.707, 5.234, 19.746], [5.236, 1.033, 10.725], [9.366, 4.843, 14.741], [1.478, 5.202, 16.503], [8.54, 3.489, 17.694], [0.254, 0.066, 18.226], [8.824, 8.343, 19.163], [1.88, 6.524, 11.476]]}, "structure_after_r2SCAN": {"cell_angstrom": [10.5, 10.5, 29.0], "elements": "Si O Si Si Si O O O O Si O O Si O O O O O Si O O Si O O Si Si O Si O Si O O O O Si O O Si O Si O O O Si Si O Si Si Si O Si O O O Si O O O O O O O O Si O O O O O Si O O Hf O Hf O O O O O O Hf O O O Hf Hf O Hf O O Hf Hf Hf O O Hf O Hf O O Hf Hf Hf O Hf O O O Hf O O Hf Hf Hf O O O O O O Hf O O Hf O O O O O O O O O O Hf O O Hf Hf O O O O Tm O Tm In Tm O O Tm O O Tm In O Tm O O O O O O", "tags": "00001001110001000001110011011001110110111000011011000011100110111100100022121212221221212222211121112112212222112212212112211122222111111211111111111111111111111111", "positions_angstrom": [[8.664, 9.329, 6.182], [10.185, 8.838, 6.121], [7.684, 6.596, 6.035], [7.259, 2.282, 8.461], [7.362, 8.553, 17.858], [2.057, 10.131, 6.103], [5.978, 1.662, 7.667], [3.525, 8.326, 12.33], [6.605, 1.399, 15.337], [2.228, 1.951, 9.188], [9.453, 3.037, 5.188], [3.985, 9.291, 7.578], [4.941, 5.082, 6.208], [9.831, 9.352, 9.764], [10.035, 4.465, 7.438], [1.264, 8.725, 8.167], [8.048, 9.364, 7.702], [1.68, 3.224, 8.234], [7.469, 8.053, 8.502], [3.926, 3.648, 15.572], [3.515, 7.471, 9.619], [3.154, 2.334, 15.138], [6.226, 5.941, 5.692], [8.746, 0.332, 5.572], [5.934, 4.989, 8.999], [2.77, 7.811, 11.027], [8.416, 2.32, 7.346], [9.099, 8.422, 10.876], [3.3, 2.226, 10.342], [5.539, 1.998, 6.122], [4.389, 0.881, 5.851], [8.057, 4.094, 12.282], [0.133, 4.823, 12.411], [7.145, 1.622, 9.88], [3.386, 0.126, 6.893], [1.045, 0.797, 9.514], [0.45, 4.979, 9.839], [2.026, 5.938, 6.056], [9.112, 9.162, 12.278], [5.728, 0.751, 14.159], [7.028, 3.932, 8.655], [6.88, 1.986, 5.199], [7.811, 8.13, 5.434], [4.512, 8.522, 8.88], [0.859, 4.606, 8.351], [0.07, 2.255, 15.961], [0.497, 1.842, 14.413], [1.22, 8.806, 6.545], [0.469, 5.813, 11.209], [5.725, 5.561, 10.407], [9.922, 4.499, 5.808], [8.8, 5.603, 5.413], [1.813, 5.718, 7.657], [5.887, 7.891, 8.361], [9.4, 4.018, 13.11], [0.691, 0.288, 14.123], [5.914, 1.056, 12.613], [4.932, 5.23, 7.812], [3.539, 5.602, 5.59], [1.648, 9.029, 10.794], [1.912, 2.634, 14.151], [0.9, 5.006, 5.292], [4.835, 9.649, 9.988], [0.87, 9.677, 9.472], [7.748, 7.997, 10.084], [6.519, 5.613, 15.999], [4.967, 3.49, 5.898], [1.839, 7.519, 5.803], [4.756, 5.622, 13.676], [8.409, 1.913, 5.775], [7.998, 6.759, 7.65], [3.024, 1.074, 8.136], [5.842, 5.211, 22.059], [6.954, 3.461, 21.769], [4.395, 10.326, 19.412], [9.675, 10.458, 21.571], [4.119, 1.195, 14.479], [7.284, 1.712, 23.583], [2.768, 3.159, 18.486], [4.476, 1.708, 23.535], [9.674, 3.454, 21.567], [3.178, 10.458, 23.158], [0.009, 7.569, 14.523], [1.706, 10.457, 21.766], [6.956, 10.463, 21.769], [1.488, 9.064, 18.412], [0.59, 1.708, 22.048], [5.568, 8.755, 20.008], [0.592, 8.708, 22.051], [2.034, 8.709, 23.58], [2.033, 1.711, 23.574], [8.43, 3.458, 23.156], [0.592, 5.207, 22.049], [9.354, 3.314, 19.521], [2.6, 1.394, 16.368], [7.772, 8.448, 16.33], [5.843, 8.712, 22.057], [3.751, 5.967, 17.559], [9.784, 6.755, 19.374], [1.885, 9.045, 16.464], [4.426, 10.461, 21.575], [1.933, 5.081, 18.402], [7.079, 5.15, 17.947], [8.429, 10.46, 23.158], [7.286, 5.209, 23.585], [1.286, 1.731, 17.912], [9.728, 1.709, 23.527], [4.476, 5.21, 23.534], [1.704, 6.958, 21.767], [5.84, 1.711, 22.058], [9.021, 5.97, 17.154], [0.51, 5.194, 19.958], [3.178, 6.957, 23.159], [3.176, 3.458, 23.158], [9.166, 10.42, 19.456], [9.673, 6.957, 21.567], [4.476, 8.708, 23.53], [0.238, 8.735, 19.981], [2.033, 5.208, 23.58], [3.729, 7.468, 15.3], [5.263, 1.692, 19.835], [8.432, 6.958, 23.159], [7.286, 8.714, 23.584], [8.199, 1.706, 19.421], [4.479, 3.586, 19.45], [3.26, 5.332, 19.876], [4.425, 6.959, 21.574], [9.728, 5.206, 23.524], [4.425, 3.458, 21.575], [1.705, 3.46, 21.762], [9.728, 8.704, 23.527], [0.321, 3.587, 18.108], [5.794, 5.226, 19.817], [7.387, 10.165, 18.264], [2.472, 0.344, 18.885], [4.585, 6.944, 19.38], [9.894, 2.515, 13.433], [6.954, 6.962, 21.774], [4.577, 5.506, 15.682], [9.878, 4.244, 16.365], [3.285, 8.466, 19.051], [0.938, 7.025, 18.134], [5.732, 3.577, 17.869], [0.266, 1.749, 19.896], [0.487, 9.05, 13.111], [4.951, 0.094, 17.522], [8.384, 6.963, 15.045], [1.601, 7.11, 15.772], [6.41, 5.302, 12.408], [7.037, 7.08, 13.327], [9.908, 7.023, 11.123], [6.704, 1.612, 17.457], [6.319, 7.265, 18.138], [5.435, 9.646, 14.498], [3.765, 9.938, 15.928], [5.06, 7.818, 13.591], [8.437, 5.195, 19.55], [5.206, 1.064, 10.657], [9.162, 4.793, 14.558], [1.264, 5.132, 16.305], [8.298, 3.465, 17.49], [-0.011, 0.04, 17.969], [8.538, 8.299, 19.001], [1.913, 6.497, 11.453]]}, "notes_on_the_results": {"known_limit": "Where our DFT code holds a lanthanide's 4f shell in the core, it uses pslibrary's PAW files with an added f projector. That projector was set by agreement with VASP, so a repeat in VASP isn't wholly independent. "}, "run_times": ["melt and quench of 2 cells with the learned potential PET-MAD, 64 runs (164 atoms): 2,062 to 6,628 s each on 4 vCPUs (AMD EPYC, Intel Xeon).", "r²SCAN relaxation in our DFT code, 128 runs (164 atoms): 166 to 1,168 s each on 16 vCPUs (AMD EPYC, Intel Xeon).", "HSE06 single point in our DFT code, 4 runs (164 atoms): 522 to 1,091 s each on 16 vCPUs (AMD EPYC, Intel Xeon)."]}